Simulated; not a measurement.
{"formula": "Ta2NiRuSn2", "space_group": "I-42d", "property": "phonon spectrum", "method": {"name": "harmonic phonons by finite displacements in r²SCAN", "program": "The DFT code for the forces and phonopy 4.13 for the interpolation, with our own scripts for the force constants and sums", "known_error": "In our tests of r²SCAN on insulators without moments, the highest optical frequency at Γ, without any longitudinal shift, was typically 1.3% from the measured one (91 crystals) and the entropy at 298 K 1.2% (62), with nine in ten within about 6 and 4%, but one soft polar mode was 30% too low."}, "notes": ["The force constants are from frozen waves at 4 distinct wavevectors, on a superlattice that is at least 12 Å across.", "The LO–TO splitting is from Born charges and ε∞ found by perturbation theory with r²SCAN.", "The optical frequencies at Γ are without the shift of the longitudinal modes.", "The sums over the modes are given whether or not the crystal survives to each temperature, and leave out anharmonicity and thermal expansion.", "An instability between the calculated wavevectors could be missed, as could a weak one to a uniform strain.", "The Debye temperature is that of a Debye spectrum with the same mean frequency, and can lie far from the usual one, which rests on the sound waves.", "The dispersion's lines are in the reciprocal axes of the conventional cell, and run from Γ up to the wave that doubles the primitive cell. A point with * is interpolated, which is least sure for the lowest branches, and can make a real mode imaginary. At ζ = 0 the longitudinal modes have their shift for that direction.", "Wavevectors q are in the reciprocal axes of the conventional cell.", "The values leave out spin–orbit coupling.", "The remaining notes are on the crystal's structure and ground state.", "In an intermetallic compound, boride, carbide or silicide of a transition metal, the gap in r²SCAN can be too wide as well as too narrow."], "values": {"has_imaginary_modes": false, "highest_frequency_cm-1": 277, "optical_frequencies_at_gamma_cm-1": [84, 99, 101, 101, 102, 109, 121, 139, 139, 144, 144, 153, 156, 157, 157, 170, 170, 171, 193, 203, 211, 220, 220, 230, 230, 233, 236, 237, 237, 239, 250, 250, 256], "highest_longitudinal_frequency_at_gamma_cm-1": 277, "frequencies_at_zone_boundary_cm-1": {"q = (0, 0, 1)": [66, 66, 68, 68, 96, 96, 101, 101, 104, 104, 124, 124, 154, 154, 158, 158, 159, 159, 168, 168, 170, 170, 205, 205, 230, 230, 231, 231, 232, 232, 232, 232, 258, 258, 273, 273], "q = (1/2, 0, 1/2)": [71, 77, 79, 81, 94, 100, 110, 116, 121, 124, 131, 137, 141, 142, 150, 152, 162, 164, 165, 167, 173, 175, 186, 193, 226, 229, 231, 232, 233, 235, 235, 237, 251, 252, 261, 272], "q = (1/2, 1/2, 0)": [87, 87, 101, 101, 105, 105, 106, 106, 133, 133, 140, 140, 144, 144, 146, 146, 160, 160, 162, 162, 169, 169, 182, 182, 229, 229, 233, 233, 235, 235, 236, 236, 250, 250, 256, 256]}, "dispersion_cm-1": {"(ζ, 0, 0)": {"ζ = 0": [0, 0, 0, 84, 99, 101, 101, 102, 109, 121, 139, 139, 144, 144, 153, 156, 157, 157, 170, 171, 174, 193, 203, 211, 220, 220, 230, 230, 233, 236, 237, 239, 249, 250, 256, 276], "ζ = 1/2*": [66, 67, 85, 89, 100, 103, 103, 104, 118, 131, 140, 142, 142, 144, 148, 154, 156, 159, 163, 168, 171, 177, 179, 202, 221, 230, 231, 231, 233, 235, 236, 237, 251, 256, 256, 273], "ζ = 1": [66, 66, 68, 68, 96, 96, 101, 101, 104, 104, 124, 124, 154, 154, 158, 158, 159, 159, 168, 168, 170, 170, 205, 205, 230, 230, 231, 231, 232, 232, 232, 232, 258, 258, 273, 273]}, "(ζ, ζ, 0)": {"ζ = 0": [0, 0, 0, 84, 99, 101, 101, 102, 109, 121, 139, 139, 144, 144, 153, 156, 157, 157, 170, 171, 174, 193, 203, 211, 220, 220, 230, 230, 233, 236, 237, 239, 249, 250, 256, 276], "ζ = 1/4*": [50, 50, 91, 91, 104, 104, 112, 114, 115, 116, 129, 133, 140, 143, 144, 158, 162, 166, 168, 171, 174, 179, 184, 198, 226, 230, 231, 231, 232, 234, 237, 237, 250, 251, 253, 270], "ζ = 1/2": [87, 87, 101, 101, 105, 105, 106, 106, 133, 133, 140, 140, 144, 144, 146, 146, 160, 160, 162, 162, 169, 169, 182, 182, 229, 229, 233, 233, 235, 235, 236, 236, 250, 250, 256, 256]}, "(0, 0, ζ)": {"ζ = 0": [0, 0, 0, 84, 99, 101, 101, 102, 109, 121, 139, 139, 144, 144, 153, 156, 157, 157, 170, 170, 175, 193, 203, 211, 220, 220, 230, 230, 236, 236, 237, 237, 250, 250, 256, 277], "ζ = 1/2*": [36, 36, 68, 89, 89, 90, 99, 103, 107, 116, 116, 126, 155, 155, 155, 157, 164, 164, 169, 170, 170, 180, 204, 205, 225, 225, 230, 230, 233, 234, 235, 235, 255, 255, 265, 276], "ζ = 1": [66, 66, 68, 68, 96, 96, 101, 101, 104, 104, 124, 124, 154, 154, 158, 158, 159, 159, 168, 168, 170, 170, 205, 205, 230, 230, 231, 231, 232, 232, 232, 232, 258, 258, 273, 273]}}, "density_of_states": {"bin_width_cm-1": 20, "percent_of_modes": [0, 0, 1, 3, 9, 12, 7, 13, 16, 4, 1, 22, 8, 4]}, "mean_frequency_cm-1": 169, "mean_frequency_by_element_cm-1": {"Ta": 134, "Ni": 219, "Ru": 210, "Sn": 159}, "debye_temperature_of_the_mean_frequency_K": 325, "widest_gap_cm-1": 10, "branch_groups": [{"branches": 24, "range_cm-1": [0, 211], "kinetic_energy_percent": {"Ta": 48, "Sn": 40}}, {"branches": 8, "range_cm-1": [220, 239], "kinetic_energy_percent": {"Ni": 42, "Ru": 30, "Sn": 23}}, {"branches": 4, "range_cm-1": [249, 277], "kinetic_energy_percent": {"Ru": 46, "Ni": 37, "Sn": 12}}], "zero_point_energy_meV_per_atom": 31.5, "vibrational_free_energy_meV_per_atom": {"50 K": 31, "100 K": 28, "200 K": 10, "298 K": -19, "600 K": -150, "1000 K": -383}, "vibrational_entropy_J_per_K_mol_atoms": {"50 K": 2.7, "100 K": 10.2, "200 K": 23.5, "298 K": 32.6, "600 K": 49.5, "1000 K": 62.1}, "isochoric_heat_capacity_J_per_K_mol_atoms": {"50 K": 6.4, "100 K": 15.6, "200 K": 21.8, "298 K": 23.5, "600 K": 24.6, "1000 K": 24.8}, "isochoric_specific_heat_at_298_K_J_per_g_K": 0.185, "mean_on_site_force_constant_N_per_m": {"Ta": 212, "Ni": 174, "Ru": 283, "Sn": 195}, "rms_displacement_along_one_axis_at_298_K_Å": {"Ta": 0.059, "Ni": 0.065, "Ru": 0.056, "Sn": 0.063}, "rms_displacement_along_one_axis_at_0_K_Å": {"Ta": 0.028, "Ni": 0.038, "Ru": 0.03, "Sn": 0.032}, "rms_displacement_by_axis_at_298_K_Å": {"Ta": {"c": 0.059, "perpendicular to c": 0.059}, "Ni": {"c": 0.065, "perpendicular to c": 0.065}, "Ru": {"c": 0.057, "perpendicular to c": 0.056}, "Sn": {"c": 0.063, "perpendicular to c": 0.063}}}, "structure": {"cell": {"a": 6.077, "c": 12.111}, "sites": [["Ta", "8d", 0.2524, 0.25, 0.125], ["Ni", "4a", 0, 0, 0], ["Ru", "4b", 0, 0, 0.5], ["Sn", "8d", 0.7621, 0.25, 0.125]], "relaxed_in": "r²SCAN", "starting_structure": "a calculated one from the Open Quantum Materials Database"}, "ground_state": {"method": "r²SCAN", "program": "dft", "energy_above_hull_meV_per_atom": 0, "magnetic_order": "none"}, "notes_on_the_results": {"notes": ["The zone's boundary is listed only where a wave doubles the cell. The softest mode there has 48% of its kinetic energy on Ta, 35% on Sn and 11% on Ru, and moves the atoms mostly perpendicular to c."]}, "run_times": {"this_property": ["r²SCAN single point (12 atoms, 256 k-points): 28 s on 4 vCPUs (AMD EPYC).", "r²SCAN single point, 47 runs: from 20 s (12 atoms, 256 k-points) to 82 s (24 atoms, 128 k-points) on 16 vCPUs, summing to 39 min.", "r²SCAN DFPT permittivity and Born charges with their ground state (12 atoms, 200 k-points, further k-points of its own for the field's response): 42 s on 16 vCPUs (AMD EPYC).", "phonopy, phonon spectrum and thermal properties from given force constants (12 atoms): 8 s on 4 vCPUs (Intel Xeon).", "phonopy, phonon density of states from given force constants (12 atoms): 4 s on 4 vCPUs (Intel Xeon).", "phonopy, phonon dispersion from given force constants (12 atoms): 2 s on 4 vCPUs (Intel Xeon).", "Together these used 11 vCPU-hours."]}}